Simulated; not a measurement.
{"formula": "PrLuSe3", "space_group": "Cmcm", "property": "relaxed structure and ground state", "method": {"name": "vdW-DF-cx", "program": "VASP 6.6.1", "in_general": "The crystal is relaxed with density functional theory in VASP, a plane-wave PAW code, using vdW-DF-cx, a nonlocal van der Waals functional, with spin. DFT starts from a learned potential's guess (PET-MAD or PET-OMat) where that lies near the starting structure, and from the starting structure too where the guess goes far. A few collinear magnetic orders are tried wherever a moment survives, and the relaxation keeps the starting symmetry unless such an order lowers it. All this is at 0 K, for perfectly ordered crystals, without zero-point energy, spin–orbit coupling or a Hubbard U. VASP gives the energies, forces and stresses, and our own optimiser moves the atoms and the cell, with the stress corrected for the finite cutoff.", "caveats": ["Holding 4f in the core can leave false steps in formation energy against La and Lu, which keep it in the valence. We haven't measured them in vdW-DF-cx. A frozen 4f shell overstates the lanthanides' contraction. In our r²SCAN tests against measured cells, insulators' volumes were typically 2% too large with Pr or Nd and 1 to 2% too small with Dy to Tm, against 0.5% too large with Y, La or Lu.", "Our PAW files hold the 4f electrons of Pr in the core, as those of a trivalent ion, so its 4f moments and levels are left out unless a method treats that shell by name."]}, "notes": ["Pr is calculated as trivalent, with its 4f electrons held in the core, so their moment and levels are left out.", "Holding 4f in the core can leave false steps in formation energy against La and Lu, which keep it in the valence. We haven't measured them in vdW-DF-cx. A frozen 4f shell overstates the lanthanides' contraction. In our r²SCAN tests against measured cells, insulators' volumes were typically 2% too large with Pr or Nd and 1 to 2% too small with Dy to Tm, against 0.5% too large with Y, La or Lu."], "structure": {"cell": {"a": 4.005, "b": 12.933, "c": 9.899}, "sites": [["Pr", "4c", 0, 0.2519, 0.25], ["Lu", "4a", 0, 0, 0], ["Se", "4c", 0, 0.9171, 0.25], ["Se", "8f", 0, 0.3558, 0.5604]], "relaxed_in": "vdW-DF-cx", "starting_structure": "a measured one from the Crystallography Open Database", "before_relaxation": {"space_group": "Cmcm", "cell": {"a": 4.005, "b": 12.996, "c": 9.865}, "sites": [["Pr", "4c", 0, 0.2518, 0.25], ["Lu", "4a", 0, 0, 0], ["Se", "4c", 0, 0.9135, 0.25], ["Se", "8f", 0, 0.3562, 0.5623]]}}, "values": {"volume_Å3_per_atom": 25.63, "density_g_per_cm3": 7.16, "formation_energy_eV_per_atom": -1.902, "band_gap_eV": 0.33, "least_direct_gap_eV": 0.8, "magnetic_order_without_4f_moments": "none"}, "measured": ["Measured at 193 K: a = 4.005 Å, b = 12.996 Å and c = 9.865 Å (Jin et al., Inorganic Chemistry, 2007; COD 4338939). The relaxed volume is 0.1% smaller. In the measured cell, the relaxed fractional coordinates put every atom within 0.05 Å of its measured place."], "notes_on_the_results": {"notes": ["Relaxed PrLuSe₃: space group Cmcm, 10 atoms in the primitive cell, 25.63 Å³ per atom, 7.16 g/cm³", "Neighbours: Pr has 8 Se (2 at 2.93, 4 at 3.08 and 2 at 3.35 Å). Lu has 6 Se (2 at 2.70 and 4 at 2.80 Å) [LuSe₆ octahedron, angles 86 to 94°]. Se1 has 2 Lu at 2.70 Å and 2 Pr at 2.93 Å. Se2 has 2 Lu at 2.80 Å and 3 Pr (2 at 3.08 and 1 at 3.35 Å).", "Formation energy: −1.902 eV per atom, from double hcp Pr (space group P6_3/mmc), hcp Lu (space group P6_3/mmc) and trigonal Se (space group P3_121).", "Magnetism: no moments survive from a start with parallel spins. Pr's 4f moment is left out, since its 4f electrons are held in the core.", "Band gap (vdW-DF-cx): 0.33 eV, indirect, from Γ to the zone-boundary point k = (0, 1, 0). The least direct gap is 0.80 eV, at a point near k = (0, 0.67, 0). Here k is in the reciprocal axes of the conventional cell."]}, "run_times": {"this_calculation": ["VASP, vdW-DF-cx single point, 2 runs (10 atoms): 69 s (24 k-points, spin-polarised, light settings) and 87 s (96 k-points) on 16 vCPUs (AMD EPYC).", "The learned potential PET-OMat, finite-difference Hessian to precondition DFT's relaxation (10 atoms): 6 s on 4 vCPUs (AMD EPYC).", "VASP, vdW-DF-cx relaxation (10 atoms, 48 k-points, 3 steps): 91 s on 16 vCPUs (AMD EPYC).", "VASP, vdW-DF-cx single point with band energies (10 atoms, 96 k-points, bands at 114 k-points): 3.1 min on 16 vCPUs (AMD EPYC).", "Together these used 1.9 vCPU-hours."]}}